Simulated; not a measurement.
{"subject": "A step of wet etching: the Si–O bond of Si(OSiH₃)F₂–OSiH₃, attacked in water by HF₂⁻, with 6 further water molecules", "context": "The cluster is a free molecule that stands for one site of SiO₂, with no lattice to hold it. The etchant is met in buffered and dilute HF. Clusters and etchants are crossed systematically, so this needn't be a workable etch, and one step's rate isn't a film's etch rate.", "cluster_smiles": "F[Si:1](F)(O[SiH3])[O:2][SiH3]", "etchant_smiles": "[F-:3].F", "numbered_atoms": "1 is the centre, 2 leaves it, and 3 or an atom like it attacks. Protons on N, O, S and halogens are free to move, so the names are of the starting forms.", "total_charge": -1, "method": {"search": "A learned potential (OrbMol-v2), with a correction for the solvent that we fitted to DFT, searched at random for the complexes, intermediates and saddles, with protons passing directly or by way of the other molecules. It kept only paths on which the named etchant breaks the named bond, though a water may bind the centre too, and which leave the cluster's other bonds whole. So an attack by another of the molecules, on another bond or on a capping group may be faster. Most of that search ran on a quicker network that we taught to copy the potential, which then refined the lowest. All structures are closed shells, so no path by way of radicals, or of the solid's own electrons and holes, was searched.", "structures_and_vibrations": "B3LYP-D4 in PySCF, in a C-PCM continuum of water with SMD's radii (but at least 2 Å for metals), then converged the lowest candidates, followed each saddle downhill to both its ends by relaxations in short steps, and gave the vibrations, by differences of its forces. Its basis is def2-SVP on H to F, and def2-TZVP on heavier atoms without the main groups' f functions, with diffuse functions on N, chalcogens and halogens. Every structure, vibration and energy here is from DFT or beyond. ", "energies": "Final energies are single points by PySCF, in the def2-TZVPD basis with density fitting, in SMD's continuum of water at 25 °C, with SMD18's radii for Br and I and at least 2 Å for each metal. Elements past Kr have def2's scalar-relativistic core potentials, and there is no other relativity, no spin–orbit coupling and no counterpoise correction. The second continuum is C-PCM, with 1.2 times the van der Waals radii (1.32 Å for H, and at least 2.4 Å for metals) and no surface tensions. The values in a vacuum are on the same structures. There most ions with two or more negative charges don't bind their last electrons, which only the basis holds in. CCSD(T) is a composite estimate of its basis limit in a vacuum, with ωB97M-V's solvation energy added: Hartree–Fock in quadruple zeta, MP2's correlation extrapolated from triple and quadruple zeta (both by PySCF), and Psi4's DLPNO-CCSD(T) less its local MP2 in triple zeta, with its normal cut-offs, but for a tight one on pairs and looser ones on triples. The bases are jun-cc-pV(n+d)Z for H, B to F and Al to Cl, cc-pwCVnZ for the d block, and aug-cc-pwCVnZ less its highest diffuse shell for the heavier p block, with core potentials from Cu on. The d block's outer cores and the heavier p block's d shells are correlated, and other cores are frozen. On 14 small reactions of ours, the local approximation was 0.014 eV (0.6% of their mean size) from canonical CCSD(T) on average, and at most 0.04 eV (3%), and bound every complex a little too weakly.", "charges_and_bond_orders": "Charges, Wiberg's bond orders (both in intrinsic atomic orbitals) and frontier levels are ωB97M-V's in SMD. Atoms are numbered by their lines in that point's own structure, and angles are in degrees.", "free_energies": "A free energy adds to each method's energy the zero-point and thermal terms of a rigid rotor and harmonic oscillator, with Grimme's free-rotor entropy for soft modes, at 1 mol/L. Each state is the lowest arrangement that was found for it, with no symmetry number or entropy of conformers, so values are for one bond. Changes of conformer and of hydrogen bonds, the moves of protons away from an intermediate's centre or within the reactants' and products' complexes, and a metal's uptake of water are all taken to be fast.", "barriers_and_rates": "The barrier is the largest rise in free energy along the path, from the separate reactants, their complex, or any intermediate that is reached before that rise's top. B3LYP-D4, with estimated thermal terms, judges which minima off the path are so reached. But where such a minimum seemed deep enough to raise the barrier, and its way in lay within about 30 kJ/mol of that top, ωB97M-V at 25 °C settles it for all methods. Every method's barrier is along the path that is lowest by ωB97M-V, which needn't be its own lowest. Rates are Eyring's, with no tunnelling or recrossing. The continuum is that of pure water at 25 °C at every temperature, which is a rough stand-in for a hot or concentrated bath, and its own entropy is counted in the energy. Bringing molecules together costs a gas's entropy here, so a barrier from the separate reactants probably grows too fast with temperature, by roughly 15 kJ/mol in 100 K, and these rates give no reliable activation energy."}, "known_errors": "These calculations missed their check against measurements, in every method. On 31 measured rates of molecules in water, ωB97M-V's barriers are 13 kJ/mol (17%) off on average, which is over a hundredfold in rate. It orders 49 of 53 clearly different pairs of molecules' rates rightly, but its differences are about as far off as the measured ones are large. Against 19 etch rates of Si, Ge and their compounds, each taken as one site's barrier, it's 27 kJ/mol (30%) off, and orders only 16 of 21 clear pairs rightly, so it doesn't predict selectivities. Its 22 activation energies are 30 kJ/mol (51%) too low on average. No molecule tested an oxidation, fluoride's attack on Si, or any bond of Si or Ge but Si–O, and nothing tested HfO₂, ZrO₂, a low-k film or any III–V compound but AlN. For Si–O bonds, ωB97M-V's barriers are 13 kJ/mol (19%) too high on average for four methylsiloxanes with H₃O⁺ and OH⁻, but 30 (30%) too low against six etch rates of silica. In our own tests, three new searches in place of the one, with an earlier and less thorough way of following them up, moved 102 barriers by 4 kJ/mol (6%) on average, 13 of them by over 10, and by at most 26. Converging and vibrating the structures again in a triple-zeta basis on every atom moved 21 smaller cases' barriers by 1.2 kJ/mol (1.4%) on average, and by at most 4. The forces leave out the grid's response. Adding it, on a finer grid, moved 34 structures' free energies by 0.3 kJ/mol on average (0.4% of a typical barrier), and by at most 3.", "separate_reactants": {"about": "The zero of every level is the cluster alone at 1 mol/L, and the etchant together with its waters at 1 mol/L, each in the continuum.", "cluster": {"centre": "Si2", "centre's_charge": 2.09, "centre's_neighbours": [{"atoms": "Si2–O6", "group": "O(Si), which leaves", "length_ang": 1.59, "bond_order": 0.78, "charge": -1.02, "hydrogen_bonds_accepted": 0}, {"atoms": "Si2–F1", "group": "F", "length_ang": 1.597, "bond_order": 0.64, "charge": -0.58, "hydrogen_bonds_accepted": 0, "angle_from_the_leaving_atom": 109}, {"atoms": "Si2–F3", "group": "F", "length_ang": 1.596, "bond_order": 0.64, "charge": -0.58, "hydrogen_bonds_accepted": 0, "angle_from_the_leaving_atom": 109}, {"atoms": "Si2–O4", "group": "O(Si)", "length_ang": 1.589, "bond_order": 0.78, "charge": -1.02, "hydrogen_bonds_accepted": 0, "angle_from_the_leaving_atom": 115}], "highest_filled_eV": -11.351, "lowest_empty_eV": 0.655, "imaginary_modes_counted_as_real_per_cm": ["36i"]}, "etchant_with_its_waters": {"molecules": "HF₂⁻ + 6 H₂O", "highest_filled_eV": -11.17}}, "mechanism": "associative: the centre takes a new group, and the bond breaks afterwards", "lowest_path_found": [{"point": "the reactants' complex", "molecules": "Si₃H₆O₂F₂ + F⁻ + HF + 6 H₂O", "free_energy_at_25_C_kJ_per_mol": {"ωB97M-V": 29.5, "PBE0-D3(BJ)": 32.6, "r²SCAN-D4": 25.3, "LC-ωPBE-D3(BJ)": 29.9, "ωB97M-V in C-PCM": 37.9}, "energy_without_thermal_terms_by_ωB97M-V_kJ_per_mol": -31.5, "centre": "Si2", "centre's_charge": 2.04, "centre's_neighbours": [{"atoms": "Si2–O6", "group": "O(Si), which leaves", "length_ang": 1.603, "bond_order": 0.76, "charge": -1.01, "hydrogen_bonds_accepted": 0}, {"atoms": "Si2–F1", "group": "F", "length_ang": 1.598, "bond_order": 0.64, "charge": -0.57, "hydrogen_bonds_accepted": 0, "angle_from_the_leaving_atom": 114}, {"atoms": "Si2–F3", "group": "F", "length_ang": 1.613, "bond_order": 0.61, "charge": -0.59, "hydrogen_bonds_accepted": 0, "angle_from_the_leaving_atom": 104}, {"atoms": "Si2–O4", "group": "O(Si)", "length_ang": 1.602, "bond_order": 0.77, "charge": -1.01, "hydrogen_bonds_accepted": 0, "angle_from_the_leaving_atom": 118}]}, {"point": "saddle 1", "what": "Between the two ends of its descents, Si2–F8 forms.", "unstable_mode_per_cm": "123i", "that_mode_mostly_changes": ["Si2–F8"], "free_energy_at_25_C_kJ_per_mol": {"ωB97M-V": 30.0, "PBE0-D3(BJ)": 36.0, "r²SCAN-D4": 28.7, "LC-ωPBE-D3(BJ)": 31.8, "ωB97M-V in C-PCM": 38.8}, "energy_without_thermal_terms_by_ωB97M-V_kJ_per_mol": -30.5, "centre": "Si2", "centre's_charge": 2.03, "centre's_neighbours": [{"atoms": "Si2–O6", "group": "O(Si), which leaves", "length_ang": 1.609, "bond_order": 0.76, "charge": -1.01, "hydrogen_bonds_accepted": 0}, {"atoms": "Si2–F1", "group": "F", "length_ang": 1.602, "bond_order": 0.63, "charge": -0.57, "hydrogen_bonds_accepted": 0, "angle_from_the_leaving_atom": 115}, {"atoms": "Si2–F3", "group": "F", "length_ang": 1.624, "bond_order": 0.6, "charge": -0.6, "hydrogen_bonds_accepted": 0, "angle_from_the_leaving_atom": 101}, {"atoms": "Si2–O4", "group": "O(Si)", "length_ang": 1.609, "bond_order": 0.76, "charge": -1.01, "hydrogen_bonds_accepted": 0, "angle_from_the_leaving_atom": 119}, {"atoms": "Si2–F8", "group": "F", "length_ang": 2.377, "bond_order": 0.14, "charge": -0.63, "hydrogen_bonds_accepted": 3, "angle_from_the_leaving_atom": 80}], "other_imaginary_modes_counted_as_real_per_cm": ["19i"]}, {"point": "intermediate 1", "what": "an adduct", "molecules": "Si₃H₆O₂F₃⁻ + HF + 6 H₂O", "free_energy_at_25_C_kJ_per_mol": {"ωB97M-V": 2.6, "PBE0-D3(BJ)": 8.1, "r²SCAN-D4": 1.7, "LC-ωPBE-D3(BJ)": 6.1, "ωB97M-V in C-PCM": 4.6}, "energy_without_thermal_terms_by_ωB97M-V_kJ_per_mol": -63.3, "centre": "Si2", "centre's_charge": 1.99, "centre's_neighbours": [{"atoms": "Si2–O6", "group": "O(Si), which leaves", "length_ang": 1.664, "bond_order": 0.67, "charge": -1.01, "hydrogen_bonds_accepted": 1}, {"atoms": "Si2–F1", "group": "F", "length_ang": 1.638, "bond_order": 0.6, "charge": -0.6, "hydrogen_bonds_accepted": 0, "angle_from_the_leaving_atom": 120}, {"atoms": "Si2–F3", "group": "F", "length_ang": 1.719, "bond_order": 0.49, "charge": -0.62, "hydrogen_bonds_accepted": 0, "angle_from_the_leaving_atom": 91}, {"atoms": "Si2–O4", "group": "O(Si)", "length_ang": 1.664, "bond_order": 0.67, "charge": -1.01, "hydrogen_bonds_accepted": 1, "angle_from_the_leaving_atom": 121}, {"atoms": "Si2–F8", "group": "F", "length_ang": 1.704, "bond_order": 0.49, "charge": -0.61, "hydrogen_bonds_accepted": 1, "angle_from_the_leaving_atom": 90}], "imaginary_modes_counted_as_real_per_cm": ["4i"]}, {"point": "saddle 2", "what": "Between the two ends of its descents, Si2–F9 forms and H33 moves from F9 to O15.", "unstable_mode_per_cm": "97i", "that_mode_mostly_changes": ["Si2–F9", "O15–H33", "F9–H33"], "free_energy_at_25_C_kJ_per_mol": {"ωB97M-V": 30.8, "PBE0-D3(BJ)": 41.9, "r²SCAN-D4": 29.4, "LC-ωPBE-D3(BJ)": 37.2, "ωB97M-V in C-PCM": 39.6}, "energy_without_thermal_terms_by_ωB97M-V_kJ_per_mol": -32.4, "centre": "Si2", "centre's_charge": 1.97, "centre's_neighbours": [{"atoms": "Si2–O6", "group": "O(Si), which leaves", "length_ang": 1.664, "bond_order": 0.65, "charge": -1.03, "hydrogen_bonds_accepted": 0}, {"atoms": "Si2–F1", "group": "F", "length_ang": 1.673, "bond_order": 0.56, "charge": -0.61, "hydrogen_bonds_accepted": 0, "angle_from_the_leaving_atom": 100}, {"atoms": "Si2–F3", "group": "F", "length_ang": 1.686, "bond_order": 0.53, "charge": -0.61, "hydrogen_bonds_accepted": 0, "angle_from_the_leaving_atom": 101}, {"atoms": "Si2–O4", "group": "O(Si)", "length_ang": 1.713, "bond_order": 0.6, "charge": -1.0, "hydrogen_bonds_accepted": 1, "angle_from_the_leaving_atom": 102}, {"atoms": "Si2–F8", "group": "F", "length_ang": 1.69, "bond_order": 0.51, "charge": -0.6, "hydrogen_bonds_accepted": 1, "angle_from_the_leaving_atom": 100}, {"atoms": "Si2–F9", "group": "F", "length_ang": 2.598, "bond_order": 0.1, "charge": -0.58, "hydrogen_bonds_accepted": 2, "angle_from_the_leaving_atom": 178}], "other_changing_bonds": [{"atoms": "F9–H33", "length_ang": 1.149, "bond_order": 0.4}, {"atoms": "O15–H33", "length_ang": 1.202, "bond_order": 0.43}]}, {"point": "intermediate 2", "what": "an adduct", "molecules": "Si₃H₆O₂F₄²⁻ + H₃O⁺ + 5 H₂O", "free_energy_at_25_C_kJ_per_mol": {"ωB97M-V": 1.6, "PBE0-D3(BJ)": 13.1, "r²SCAN-D4": -5.2, "LC-ωPBE-D3(BJ)": 6.3, "ωB97M-V in C-PCM": 13.3}, "energy_without_thermal_terms_by_ωB97M-V_kJ_per_mol": -79.1, "centre": "Si2", "centre's_charge": 1.94, "centre's_neighbours": [{"atoms": "Si2–O6", "group": "O(Si), which leaves", "length_ang": 1.769, "bond_order": 0.52, "charge": -1.01, "hydrogen_bonds_accepted": 1}, {"atoms": "Si2–F1", "group": "F", "length_ang": 1.718, "bond_order": 0.5, "charge": -0.64, "hydrogen_bonds_accepted": 0, "angle_from_the_leaving_atom": 90}, {"atoms": "Si2–F3", "group": "F", "length_ang": 1.712, "bond_order": 0.49, "charge": -0.64, "hydrogen_bonds_accepted": 0, "angle_from_the_leaving_atom": 92}, {"atoms": "Si2–O4", "group": "O(Si)", "length_ang": 1.762, "bond_order": 0.53, "charge": -1.0, "hydrogen_bonds_accepted": 1, "angle_from_the_leaving_atom": 91}, {"atoms": "Si2–F8", "group": "F", "length_ang": 1.708, "bond_order": 0.51, "charge": -0.65, "hydrogen_bonds_accepted": 0, "angle_from_the_leaving_atom": 177}, {"atoms": "Si2–F9", "group": "F", "length_ang": 1.754, "bond_order": 0.44, "charge": -0.59, "hydrogen_bonds_accepted": 2, "angle_from_the_leaving_atom": 89}]}, {"point": "saddle 3", "what": "Between the two ends of its descents, H30 moves from O11 to O6.", "unstable_mode_per_cm": "554i", "that_mode_mostly_changes": ["O11–H30", "O6–H30"], "free_energy_at_25_C_kJ_per_mol": {"ωB97M-V": -4.5, "PBE0-D3(BJ)": 5.4, "r²SCAN-D4": -7.7, "LC-ωPBE-D3(BJ)": -0.8, "ωB97M-V in C-PCM": 1.6}, "energy_without_thermal_terms_by_ωB97M-V_kJ_per_mol": -72.9, "note": "By ωB97M-V, with the thermal terms, it lies under a neighbouring minimum, and so is no barrier from that side.", "centre": "Si2", "centre's_charge": 1.95, "centre's_neighbours": [{"atoms": "Si2–O6", "group": "OH(Si), which leaves", "length_ang": 1.837, "bond_order": 0.44, "charge": -0.9, "hydrogen_bonds_accepted": 0}, {"atoms": "Si2–F1", "group": "F", "length_ang": 1.712, "bond_order": 0.5, "charge": -0.61, "hydrogen_bonds_accepted": 1, "angle_from_the_leaving_atom": 89}, {"atoms": "Si2–F3", "group": "F", "length_ang": 1.697, "bond_order": 0.51, "charge": -0.65, "hydrogen_bonds_accepted": 0, "angle_from_the_leaving_atom": 90}, {"atoms": "Si2–O4", "group": "O(Si)", "length_ang": 1.725, "bond_order": 0.55, "charge": -1.02, "hydrogen_bonds_accepted": 0, "angle_from_the_leaving_atom": 86}, {"atoms": "Si2–F8", "group": "F", "length_ang": 1.75, "bond_order": 0.45, "charge": -0.59, "hydrogen_bonds_accepted": 2, "angle_from_the_leaving_atom": 89}, {"atoms": "Si2–F9", "group": "F", "length_ang": 1.696, "bond_order": 0.52, "charge": -0.64, "hydrogen_bonds_accepted": 0, "angle_from_the_leaving_atom": 178}], "other_changing_bonds": [{"atoms": "O6–H30", "length_ang": 1.19, "bond_order": 0.43}, {"atoms": "O11–H30", "length_ang": 1.229, "bond_order": 0.4}]}, {"point": "intermediate 3", "what": "an adduct", "molecules": "Si₃H₇O₂F₄⁻ + 6 H₂O", "free_energy_at_25_C_kJ_per_mol": {"ωB97M-V": -7.0, "PBE0-D3(BJ)": 8.8, "r²SCAN-D4": -5.6, "LC-ωPBE-D3(BJ)": -0.2, "ωB97M-V in C-PCM": -0.2}, "energy_without_thermal_terms_by_ωB97M-V_kJ_per_mol": -82.1, "centre": "Si2", "centre's_charge": 1.96, "centre's_neighbours": [{"atoms": "Si2–O6", "group": "OH(Si), which leaves", "length_ang": 1.895, "bond_order": 0.39, "charge": -0.84, "hydrogen_bonds_accepted": 0}, {"atoms": "Si2–F1", "group": "F", "length_ang": 1.696, "bond_order": 0.51, "charge": -0.63, "hydrogen_bonds_accepted": 0, "angle_from_the_leaving_atom": 89}, {"atoms": "Si2–F3", "group": "F", "length_ang": 1.73, "bond_order": 0.46, "charge": -0.58, "hydrogen_bonds_accepted": 2, "angle_from_the_leaving_atom": 87}, {"atoms": "Si2–O4", "group": "O(Si)", "length_ang": 1.726, "bond_order": 0.57, "charge": -1.02, "hydrogen_bonds_accepted": 1, "angle_from_the_leaving_atom": 89}, {"atoms": "Si2–F8", "group": "F", "length_ang": 1.681, "bond_order": 0.53, "charge": -0.64, "hydrogen_bonds_accepted": 0, "angle_from_the_leaving_atom": 176}, {"atoms": "Si2–F9", "group": "F", "length_ang": 1.703, "bond_order": 0.5, "charge": -0.62, "hydrogen_bonds_accepted": 0, "angle_from_the_leaving_atom": 84}]}, {"point": "saddle 4", "what": "Between the two ends of its descents, Si2–O6 breaks.", "unstable_mode_per_cm": "57i", "that_mode_mostly_changes": ["Si2–O6"], "free_energy_at_25_C_kJ_per_mol": {"ωB97M-V": 9.0, "PBE0-D3(BJ)": 22.5, "r²SCAN-D4": 12.0, "LC-ωPBE-D3(BJ)": 20.4, "ωB97M-V in C-PCM": 13.3}, "energy_without_thermal_terms_by_ωB97M-V_kJ_per_mol": -65.1, "centre": "Si2", "centre's_charge": 2.02, "centre's_neighbours": [{"atoms": "Si2–O6", "group": "OH(Si), which leaves", "length_ang": 2.796, "bond_order": 0.07, "charge": -0.88, "hydrogen_bonds_accepted": 1}, {"atoms": "Si2–F1", "group": "F", "length_ang": 1.652, "bond_order": 0.58, "charge": -0.61, "hydrogen_bonds_accepted": 0, "angle_from_the_leaving_atom": 73}, {"atoms": "Si2–F3", "group": "F", "length_ang": 1.685, "bond_order": 0.53, "charge": -0.61, "hydrogen_bonds_accepted": 0, "angle_from_the_leaving_atom": 80}, {"atoms": "Si2–O4", "group": "O(Si)", "length_ang": 1.679, "bond_order": 0.65, "charge": -1.01, "hydrogen_bonds_accepted": 1, "angle_from_the_leaving_atom": 78}, {"atoms": "Si2–F8", "group": "F", "length_ang": 1.633, "bond_order": 0.59, "charge": -0.61, "hydrogen_bonds_accepted": 0, "angle_from_the_leaving_atom": 175}, {"atoms": "Si2–F9", "group": "F", "length_ang": 1.697, "bond_order": 0.51, "charge": -0.6, "hydrogen_bonds_accepted": 1, "angle_from_the_leaving_atom": 88}]}, {"point": "the products' complex", "molecules": "Si₂H₃OF₄⁻ + SiH₄O + 6 H₂O", "free_energy_at_25_C_kJ_per_mol": {"ωB97M-V": -4.1, "PBE0-D3(BJ)": 3.7, "r²SCAN-D4": -1.7, "LC-ωPBE-D3(BJ)": 3.4, "ωB97M-V in C-PCM": -0.6}, "energy_without_thermal_terms_by_ωB97M-V_kJ_per_mol": -72.3, "centre": "Si2", "centre's_charge": 2.04, "centre's_neighbours": [{"atoms": "Si2–O6", "group": "OH(Si), which leaves", "length_ang": 3.967, "bond_order": 0, "charge": -0.91, "hydrogen_bonds_accepted": 1}, {"atoms": "Si2–F1", "group": "F", "length_ang": 1.633, "bond_order": 0.6, "charge": -0.6, "hydrogen_bonds_accepted": 0}, {"atoms": "Si2–F3", "group": "F", "length_ang": 1.694, "bond_order": 0.52, "charge": -0.63, "hydrogen_bonds_accepted": 0}, {"atoms": "Si2–O4", "group": "O(Si)", "length_ang": 1.655, "bond_order": 0.68, "charge": -1.01, "hydrogen_bonds_accepted": 1}, {"atoms": "Si2–F8", "group": "F", "length_ang": 1.633, "bond_order": 0.6, "charge": -0.6, "hydrogen_bonds_accepted": 0}, {"atoms": "Si2–F9", "group": "F", "length_ang": 1.707, "bond_order": 0.49, "charge": -0.61, "hydrogen_bonds_accepted": 1}]}], "barrier": {"at_25_C_kJ_per_mol": {"ωB97M-V": 30.8, "PBE0-D3(BJ)": 41.9, "r²SCAN-D4": 29.4, "LC-ωPBE-D3(BJ)": 37.2, "ωB97M-V in C-PCM": 39.6}, "range_over_the_methods_kJ_per_mol": 12.5, "that_range_as_percent_of_ωB97M-V's_barrier": 41, "by_ωB97M-V_it_runs": "from the separate reactants to saddle 2", "its_parts_by_ωB97M-V_kJ_per_mol": {"energy_in_a_vacuum": 4.5, "the_continuum": -36.9, "zero_point_energy": 3.8, "thermal_enthalpy": -0.5, "minus_T_times_entropy": 60.0}, "the_same_rise_by_the_structures'_B3LYP-D4_kJ_per_mol": 44.1}, "rates": [{"celsius": 25, "barrier_by_ωB97M-V_kJ_per_mol": 30.8, "log10_of_the_rate_per_second_with_1_mol_per_L_of_etchant": {"ωB97M-V": 7.4, "PBE0-D3(BJ)": 5.4, "r²SCAN-D4": 7.6, "LC-ωPBE-D3(BJ)": 6.3, "ωB97M-V in C-PCM": 5.9}, "log10_of_the_dilute_rate_constant_from_the_separate_reactants_by_ωB97M-V_L_per_mol_s": 7.4}, {"celsius": 80, "barrier_by_ωB97M-V_kJ_per_mol": 42.0, "log10_of_the_rate_per_second_with_1_mol_per_L_of_etchant": {"ωB97M-V": 6.7, "PBE0-D3(BJ)": 5.0, "r²SCAN-D4": 6.9, "LC-ωPBE-D3(BJ)": 5.7, "ωB97M-V in C-PCM": 5.4}}], "another_path": {"mechanism": "associative: the centre takes a new group, and the bond breaks afterwards", "points": ["the reactants' complex", "saddle 1", "intermediate 1", {"point": "saddle 5", "what": "Between the two ends of its descents, Si2–O14 forms.", "unstable_mode_per_cm": "54i", "that_mode_mostly_changes": ["Si2–O14"], "free_energy_at_25_C_kJ_per_mol": {"ωB97M-V": 31.6, "PBE0-D3(BJ)": 36.9, "r²SCAN-D4": 25.9, "LC-ωPBE-D3(BJ)": 33.3, "ωB97M-V in C-PCM": 39.1}, "energy_without_thermal_terms_by_ωB97M-V_kJ_per_mol": -38.3, "centre": "Si2", "centre's_charge": 1.97, "centre's_neighbours": [{"atoms": "Si2–O6", "group": "O(Si), which leaves", "length_ang": 1.656, "bond_order": 0.66, "charge": -1.03, "hydrogen_bonds_accepted": 0}, {"atoms": "Si2–F1", "group": "F", "length_ang": 1.657, "bond_order": 0.58, "charge": -0.61, "hydrogen_bonds_accepted": 0, "angle_from_the_leaving_atom": 105}, {"atoms": "Si2–F3", "group": "F", "length_ang": 1.703, "bond_order": 0.5, "charge": -0.61, "hydrogen_bonds_accepted": 1, "angle_from_the_leaving_atom": 98}, {"atoms": "Si2–O4", "group": "O(Si)", "length_ang": 1.7, "bond_order": 0.62, "charge": -1.0, "hydrogen_bonds_accepted": 1, "angle_from_the_leaving_atom": 107}, {"atoms": "Si2–F8", "group": "F", "length_ang": 1.696, "bond_order": 0.52, "charge": -0.62, "hydrogen_bonds_accepted": 0, "angle_from_the_leaving_atom": 98}, {"atoms": "Si2–O14", "group": "OH₂", "length_ang": 2.95, "bond_order": 0.06, "charge": -0.76, "hydrogen_bonds_accepted": 1, "angle_from_the_leaving_atom": 177}]}, {"point": "intermediate 4", "what": "an adduct", "molecules": "Si₃H₈O₃F₃⁻ + HF + 5 H₂O", "free_energy_at_25_C_kJ_per_mol": {"ωB97M-V": 15.3, "PBE0-D3(BJ)": 23.9, "r²SCAN-D4": 10.6, "LC-ωPBE-D3(BJ)": 16.3, "ωB97M-V in C-PCM": 21.5}, "energy_without_thermal_terms_by_ωB97M-V_kJ_per_mol": -59.9, "centre": "Si2", "centre's_charge": 1.92, "centre's_neighbours": [{"atoms": "Si2–O6", "group": "O(Si), which leaves", "length_ang": 1.756, "bond_order": 0.54, "charge": -1.01, "hydrogen_bonds_accepted": 1}, {"atoms": "Si2–F1", "group": "F", "length_ang": 1.72, "bond_order": 0.48, "charge": -0.61, "hydrogen_bonds_accepted": 1, "angle_from_the_leaving_atom": 91}, {"atoms": "Si2–F3", "group": "F", "length_ang": 1.721, "bond_order": 0.47, "charge": -0.61, "hydrogen_bonds_accepted": 1, "angle_from_the_leaving_atom": 91}, {"atoms": "Si2–O4", "group": "O(Si)", "length_ang": 1.72, "bond_order": 0.58, "charge": -1.02, "hydrogen_bonds_accepted": 0, "angle_from_the_leaving_atom": 91}, {"atoms": "Si2–F8", "group": "F", "length_ang": 1.704, "bond_order": 0.51, "charge": -0.64, "hydrogen_bonds_accepted": 0, "angle_from_the_leaving_atom": 176}, {"atoms": "Si2–O14", "group": "OH₂", "length_ang": 1.886, "bond_order": 0.42, "charge": -0.7, "hydrogen_bonds_accepted": 0, "angle_from_the_leaving_atom": 90}]}, {"point": "saddle 6", "what": "Between the two ends of its descents, H26 moves from O11 to O6.", "unstable_mode_per_cm": "329i", "that_mode_mostly_changes": ["O11–H26", "O6–H26"], "free_energy_at_25_C_kJ_per_mol": {"ωB97M-V": 27.4, "PBE0-D3(BJ)": 34.3, "r²SCAN-D4": 18.9, "LC-ωPBE-D3(BJ)": 25.2, "ωB97M-V in C-PCM": 33.4}, "energy_without_thermal_terms_by_ωB97M-V_kJ_per_mol": -42.1, "centre": "Si2", "centre's_charge": 1.92, "centre's_neighbours": [{"atoms": "Si2–O6", "group": "OH(Si), which leaves", "length_ang": 1.85, "bond_order": 0.43, "charge": -0.88, "hydrogen_bonds_accepted": 0}, {"atoms": "Si2–F1", "group": "F", "length_ang": 1.703, "bond_order": 0.5, "charge": -0.62, "hydrogen_bonds_accepted": 0, "angle_from_the_leaving_atom": 86}, {"atoms": "Si2–F3", "group": "F", "length_ang": 1.721, "bond_order": 0.49, "charge": -0.61, "hydrogen_bonds_accepted": 1, "angle_from_the_leaving_atom": 88}, {"atoms": "Si2–O4", "group": "O(Si)", "length_ang": 1.733, "bond_order": 0.56, "charge": -1.01, "hydrogen_bonds_accepted": 1, "angle_from_the_leaving_atom": 91}, {"atoms": "Si2–F8", "group": "F", "length_ang": 1.696, "bond_order": 0.51, "charge": -0.63, "hydrogen_bonds_accepted": 0, "angle_from_the_leaving_atom": 177}, {"atoms": "Si2–O14", "group": "OH₂", "length_ang": 1.796, "bond_order": 0.49, "charge": -0.76, "hydrogen_bonds_accepted": 0, "angle_from_the_leaving_atom": 90}], "other_changing_bonds": [{"atoms": "O6–H26", "length_ang": 1.146, "bond_order": 0.47}, {"atoms": "O11–H26", "length_ang": 1.281, "bond_order": 0.36}]}, {"point": "intermediate 5", "what": "an adduct", "molecules": "Si₃H₉O₃F₃ + F⁻ + 5 H₂O", "free_energy_at_25_C_kJ_per_mol": {"ωB97M-V": 21.5, "PBE0-D3(BJ)": 30.7, "r²SCAN-D4": 16.1, "LC-ωPBE-D3(BJ)": 23.3, "ωB97M-V in C-PCM": 24.0}, "energy_without_thermal_terms_by_ωB97M-V_kJ_per_mol": -56.3, "centre": "Si2", "centre's_charge": 1.94, "centre's_neighbours": [{"atoms": "Si2–O6", "group": "OH(Si), which leaves", "length_ang": 1.869, "bond_order": 0.41, "charge": -0.86, "hydrogen_bonds_accepted": 0}, {"atoms": "Si2–F1", "group": "F", "length_ang": 1.683, "bond_order": 0.52, "charge": -0.64, "hydrogen_bonds_accepted": 0, "angle_from_the_leaving_atom": 89}, {"atoms": "Si2–F3", "group": "F", "length_ang": 1.717, "bond_order": 0.48, "charge": -0.62, "hydrogen_bonds_accepted": 1, "angle_from_the_leaving_atom": 88}, {"atoms": "Si2–O4", "group": "O(Si)", "length_ang": 1.715, "bond_order": 0.58, "charge": -1.02, "hydrogen_bonds_accepted": 0, "angle_from_the_leaving_atom": 85}, {"atoms": "Si2–F8", "group": "F", "length_ang": 1.686, "bond_order": 0.53, "charge": -0.63, "hydrogen_bonds_accepted": 0, "angle_from_the_leaving_atom": 178}, {"atoms": "Si2–O14", "group": "OH₂", "length_ang": 1.825, "bond_order": 0.47, "charge": -0.72, "hydrogen_bonds_accepted": 0, "angle_from_the_leaving_atom": 90}]}, {"point": "saddle 7", "what": "Between the two ends of its descents, Si2–O6 breaks.", "unstable_mode_per_cm": "46i", "that_mode_mostly_changes": ["Si2–O6"], "free_energy_at_25_C_kJ_per_mol": {"ωB97M-V": 35.4, "PBE0-D3(BJ)": 42.2, "r²SCAN-D4": 30.2, "LC-ωPBE-D3(BJ)": 39.8, "ωB97M-V in C-PCM": 37.1}, "energy_without_thermal_terms_by_ωB97M-V_kJ_per_mol": -37.9, "centre": "Si2", "centre's_charge": 2.0, "centre's_neighbours": [{"atoms": "Si2–O6", "group": "OH(Si), which leaves", "length_ang": 2.731, "bond_order": 0.08, "charge": -0.88, "hydrogen_bonds_accepted": 1}, {"atoms": "Si2–F1", "group": "F", "length_ang": 1.675, "bond_order": 0.55, "charge": -0.61, "hydrogen_bonds_accepted": 0, "angle_from_the_leaving_atom": 82}, {"atoms": "Si2–F3", "group": "F", "length_ang": 1.659, "bond_order": 0.56, "charge": -0.61, "hydrogen_bonds_accepted": 0, "angle_from_the_leaving_atom": 77}, {"atoms": "Si2–O4", "group": "O(Si)", "length_ang": 1.67, "bond_order": 0.65, "charge": -1.03, "hydrogen_bonds_accepted": 0, "angle_from_the_leaving_atom": 79}, {"atoms": "Si2–F8", "group": "F", "length_ang": 1.636, "bond_order": 0.58, "charge": -0.61, "hydrogen_bonds_accepted": 0, "angle_from_the_leaving_atom": 177}, {"atoms": "Si2–O14", "group": "OH₂", "length_ang": 1.775, "bond_order": 0.51, "charge": -0.74, "hydrogen_bonds_accepted": 0, "angle_from_the_leaving_atom": 83}]}, "the products' complex"], "barrier_at_25_C_kJ_per_mol": {"ωB97M-V": 35.4, "PBE0-D3(BJ)": 42.2, "r²SCAN-D4": 30.2, "LC-ωPBE-D3(BJ)": 39.8, "ωB97M-V in C-PCM": 39.1}}, "net_reaction": {"about": "That bond's reaction with the neutral reagent, between separate molecules in the continuum with no explicit water, each at 1 mol/L but for water, which is pure. Against eight measured equilibria, ωB97M-V's net reactions are 28 kJ/mol (109%) too favourable for the four in which HF replaces a borate's OH, and 6 (47%) off on average for the rest. Against the NBS tables (Wagman et al., J. Phys. Chem. Ref. Data 11, Suppl. 2, 1982), ωB97M-V in SMD hydrates a lone HF 14 kJ/mol (43%) too weakly, and a water 4 kJ/mol (16%) too strongly, which by itself makes the side with HF too high.", "smiles": "F + F[Si](F)(O[SiH3])O[SiH3] >> F[Si](F)(F)O[SiH3] + O[SiH3]", "free_energy_at_25_C_kJ_per_mol": {"ωB97M-V": -13.7, "PBE0-D3(BJ)": -11.6, "r²SCAN-D4": -17.3, "LC-ωPBE-D3(BJ)": -9.1, "CCSD(T)": -13.4, "ωB97M-V in C-PCM": -10.6}, "energy_without_thermal_terms_by_ωB97M-V_kJ_per_mol": -11.5}, "other_saddles_or_held_points": {"about": "These are the structures' own B3LYP-D4 energies, with no thermal terms, above the reactants' complex. None is on the paths above.", "list": [{"between": ["intermediate 4", "an adduct"], "is_a_saddle": true, "energy_kJ_per_mol": -1.1, "changing_bonds_ang": ["O–H 1.20", "O–H 1.22", "O–H 1.07", "O–H 1.40"]}, {"between": ["the products' complex", "an adduct"], "is_a_saddle": true, "energy_kJ_per_mol": 14.4, "changing_bonds_ang": ["Si–O 2.52", "F–H 1.09", "O–H 1.27"]}]}, "starts_in_the_search": 8980, "series": ["Si–OSiH₃, with F or OSiH₃ on the centre, in which what changes is the number of OSiH₃ groups on the centre", "Si(OSiH₃)–OSiH₃, with OH or F on the centre, in which what changes is the number of F groups on the centre", "Si(OSiH₃)F₂–OSiH₃ with each etchant"], "structures_ang": {"the separate cluster": ["F 0.261 2.665 0.626", "Si -0.542 1.388 0.104", "F -1.991 1.951 -0.260", "O 0.155 0.840 -1.214", "Si 0.895 -0.224 -2.245", "O -0.681 0.331 1.283", "Si -0.407 -1.057 2.145", "H 0.279 -0.064 -3.579", "H 0.693 -1.600 -1.737", "H 2.336 0.105 -2.293", "H 0.588 -1.880 1.422", "H 0.105 -0.674 3.479", "H -1.691 -1.781 2.269"], "the reactants' complex": ["F -2.971 -1.336 0.409", "Si -1.958 -2.441 0.964", "F -3.000 -3.484 1.619", "O -1.235 -3.293 -0.184", "Si 0.024 -3.357 -1.262", "O -1.079 -1.948 2.211", "Si 0.392 -1.333 2.673", "F -0.427 -0.678 -0.115", "F 1.555 4.229 0.627", "O 0.677 1.820 -2.561", "O 2.740 1.914 1.361", "O -0.260 3.419 -0.642", "O -1.457 1.541 0.823", "O 1.977 0.218 -0.732", "O -1.530 0.138 -2.370", "H -0.238 -2.486 -2.426", "H 0.078 -4.767 -1.718", "H 1.301 -3.009 -0.607", "H 0.392 0.142 2.610", "H 0.575 -1.757 4.081", "H 1.476 -1.900 1.845", "H 2.328 2.782 1.144", "H 1.260 1.279 -1.970", "H -0.123 1.250 -2.658", "H 2.250 0.800 0.014", "H 2.273 1.612 2.155", "H 0.710 3.859 0.035", "H 0.105 2.884 -1.409", "H -2.408 1.481 0.652", "H -0.750 2.747 -0.082", "H 1.105 -0.162 -0.455", "H -1.080 0.681 0.494", "H -1.550 -0.604 -2.992", "H -1.151 -0.240 -1.533"], "saddle 1": ["F -2.896 -1.526 0.651", "Si -1.760 -2.603 0.992", "F -2.712 -3.740 1.654", "O -1.149 -3.391 -0.270", "Si 0.046 -3.340 -1.419", "O -0.801 -2.230 2.230", "Si 0.647 -1.518 2.613", "F -0.509 -0.839 0.005", "F 1.315 4.222 0.674", "O 0.392 1.885 -2.536", "O 2.637 1.905 1.171", "O -0.548 3.358 -0.494", "O -1.490 1.387 1.031", "O 1.731 0.254 -0.882", "O -1.830 0.118 -2.183", "H 1.350 -3.009 -0.807", "H -0.290 -2.388 -2.496", "H 0.108 -4.709 -1.985", "H 1.705 -1.937 1.670", "H 0.529 -0.046 2.647", "H 0.981 -2.007 3.972", "H 2.183 2.768 1.044", "H 0.934 2.247 -3.254", "H 0.991 1.292 -1.997", "H 2.058 0.823 -0.146", "H 2.279 1.559 2.003", "H 0.457 3.835 0.135", "H -0.207 2.897 -1.309", "H -2.452 1.302 0.960", "H -0.941 2.628 0.071", "H 0.931 -0.199 -0.519", "H -1.131 0.535 0.669", "H -1.401 -0.291 -1.399", "H -1.157 0.755 -2.494"], "intermediate 1": ["F -0.828 -1.014 2.937", "Si -0.376 -1.423 1.417", "F -0.595 -3.074 1.841", "O -1.530 -1.542 0.224", "Si -2.497 -2.801 -0.261", "O 1.231 -1.691 1.075", "Si 2.155 -3.070 1.090", "F -0.173 0.234 1.074", "F 1.904 3.011 0.743", "O 1.303 0.929 -2.349", "O -1.819 2.275 1.828", "O 0.711 3.378 -1.297", "O -1.895 2.888 -0.893", "O 2.674 0.446 -0.064", "O -1.397 0.361 -1.887", "H -3.338 -2.268 -1.358", "H -3.369 -3.262 0.843", "H -1.687 -3.931 -0.774", "H 2.248 -3.637 2.455", "H 1.614 -4.085 0.156", "H 3.504 -2.660 0.638", "H -1.307 2.915 2.346", "H 1.806 0.720 -3.150", "H 1.872 0.662 -1.578", "H 2.123 -0.220 0.401", "H -1.201 1.532 1.664", "H 1.362 3.196 -0.137", "H 0.945 2.574 -1.825", "H -1.943 2.758 0.082", "H -0.272 3.284 -1.132", "H 2.451 1.303 0.353", "H -1.818 1.971 -1.255", "H -0.443 0.480 -2.091", "H -1.414 -0.243 -1.116"], "saddle 2": ["F 0.067 1.644 2.103", "Si -0.948 1.310 0.816", "F -2.197 1.179 1.939", "O -1.861 0.368 -0.285", "Si -3.417 -0.171 -0.170", "O -1.201 2.856 0.255", "Si -1.717 3.487 -1.167", "F 0.442 0.905 -0.058", "F -0.461 -1.075 1.725", "O 1.532 -0.447 3.402", "O 2.804 -2.064 -0.469", "O 1.968 -0.031 -2.087", "O -0.635 -1.202 -2.172", "O 3.855 -1.082 1.965", "O 0.203 -2.512 -0.013", "H -3.728 -0.810 -1.473", "H -3.584 -1.185 0.899", "H -4.378 0.936 0.051", "H -1.570 4.961 -1.089", "H -3.143 3.160 -1.419", "H -0.909 2.979 -2.305", "H 2.511 0.585 -2.602", "H 1.433 0.517 3.344", "H 0.802 -0.762 2.819", "H 1.521 0.507 -1.403", "H 2.657 -1.345 -1.133", "H 3.297 -2.759 -0.931", "H 0.230 -0.828 -2.431", "H -0.158 -2.115 -0.863", "H -1.036 -0.513 -1.590", "H 3.520 -1.423 1.110", "H 1.194 -2.438 -0.117", "H -0.134 -1.774 0.874", "H 3.044 -0.858 2.476"], "intermediate 2": ["F -2.409 1.096 1.741", "Si -1.329 -0.190 1.381", "F -1.437 -0.735 3.000", "O -0.225 -1.504 0.980", "Si 0.675 -2.416 1.995", "O 0.039 0.868 1.753", "Si 0.078 2.231 2.654", "F -2.667 -1.156 0.939", "F -1.263 0.371 -0.279", "O -0.098 2.613 -1.244", "O 1.777 -0.613 -2.039", "O 0.012 -2.368 -1.528", "O 2.180 0.593 0.185", "O -1.872 -0.640 -2.677", "O 0.299 0.972 -3.420", "H 1.633 -3.187 1.157", "H 1.463 -1.608 2.960", "H -0.136 -3.398 2.764", "H -0.555 2.060 3.987", "H 1.510 2.576 2.869", "H -0.561 3.394 1.984", "H -0.164 -2.075 -0.589", "H -0.483 1.854 -0.755", "H 0.769 2.754 -0.833", "H -0.738 -1.997 -2.040", "H -2.803 -0.697 -2.939", "H 1.106 -1.384 -1.846", "H 1.249 0.045 -2.630", "H 1.943 -0.141 -1.138", "H 1.371 0.641 0.772", "H -1.864 -0.254 -1.773", "H -0.534 0.451 -3.369", "H 2.866 0.163 0.717", "H 0.170 1.682 -2.742"], "saddle 3": ["F -1.270 -2.375 -0.413", "Si -1.338 -0.936 -1.337", "F -3.023 -1.111 -1.441", "O -1.369 0.597 -2.130", "Si -1.197 1.152 -3.645", "O -1.521 0.009 0.228", "Si -2.007 1.609 0.252", "F 0.399 -0.826 -1.157", "F -1.114 -1.806 -2.775", "O 0.874 0.915 3.255", "O -0.875 -0.870 2.386", "O 2.826 0.748 1.364", "O 1.749 1.521 -1.008", "O 2.438 -1.860 0.388", "O 0.342 -3.126 1.661", "H 0.114 0.777 -4.241", "H -2.267 0.658 -4.554", "H -1.278 2.636 -3.606", "H -0.964 2.551 -0.209", "H -2.240 1.878 1.696", "H -3.277 1.826 -0.469", "H 2.483 1.134 0.515", "H 1.633 0.889 2.618", "H 1.258 0.706 4.120", "H 3.691 1.158 1.515", "H 1.757 -1.575 -0.255", "H -0.386 -1.732 2.237", "H -0.204 -0.222 2.759", "H 1.182 0.730 -1.140", "H -1.203 -0.458 1.276", "H 2.695 -1.020 0.827", "H -0.229 -3.083 0.866", "H 1.126 2.258 -0.918", "H 1.196 -2.752 1.333"], "intermediate 3": ["F -0.372 -2.473 2.276", "Si 0.031 -0.902 1.780", "F 0.338 0.708 1.225", "O 1.200 -1.497 0.658", "Si 1.714 -3.035 0.412", "O -1.283 -1.026 0.420", "Si -2.942 -0.836 0.659", "F 1.129 -0.699 3.037", "F -1.246 -0.289 2.724", "O 2.743 2.024 1.285", "O -0.614 -1.000 -1.998", "O -2.106 1.202 -2.620", "O 1.912 -0.094 -1.618", "O -0.850 2.424 -0.513", "O 1.860 2.689 -1.288", "H 0.634 -3.919 -0.098", "H 2.287 -3.645 1.640", "H 2.783 -2.976 -0.616", "H -3.411 -1.776 1.695", "H -3.282 0.561 1.000", "H -3.544 -1.182 -0.649", "H -3.043 1.057 -2.420", "H 1.912 1.518 1.402", "H 2.723 2.701 1.978", "H -1.748 1.695 -1.841", "H -1.299 3.124 -0.016", "H -1.171 -0.257 -2.342", "H -0.955 -1.046 -0.584", "H 0.314 -0.646 -2.000", "H 1.906 0.888 -1.539", "H -0.548 1.776 0.160", "H 0.899 2.756 -1.104", "H 1.767 -0.436 -0.707", "H 2.261 2.612 -0.393"], "saddle 4": ["F -2.454 0.829 1.265", "Si -1.771 -0.658 1.494", "F -1.459 -0.213 3.088", "O -0.435 -1.674 1.491", "Si 0.591 -2.200 2.672", "O 0.337 1.136 1.093", "Si 0.640 2.153 2.366", "F -3.059 -1.605 1.826", "F -1.850 -0.864 -0.189", "O -0.345 2.481 -1.286", "O -2.036 0.565 -2.447", "O 0.863 -2.264 -0.952", "O 2.337 -0.062 -0.150", "O 1.856 1.300 -2.532", "O 0.171 -0.848 -3.277", "H 1.439 -3.247 2.054", "H 1.463 -1.113 3.171", "H -0.153 -2.795 3.809", "H 1.682 3.143 1.983", "H -0.620 2.865 2.670", "H 1.113 1.425 3.567", "H 0.205 -2.074 -0.251", "H -1.020 1.929 -1.737", "H -0.194 2.025 -0.430", "H 0.528 -1.829 -1.767", "H 1.383 0.538 -2.933", "H -2.175 0.064 -1.616", "H -2.908 0.654 -2.861", "H 2.306 0.461 -0.987", "H 1.114 0.652 0.674", "H 1.124 1.830 -2.137", "H 0.086 -1.303 -4.128", "H 1.925 -0.922 -0.409", "H -0.685 -0.379 -3.134"], "the products' complex": ["F -2.595 0.102 1.257", "Si -2.037 -1.421 1.448", "F -2.076 -1.214 3.128", "O -0.415 -1.745 1.455", "Si 0.713 -1.845 2.669", "O 0.641 1.482 1.076", "Si 1.010 2.337 2.438", "F -3.118 -2.638 1.579", "F -2.080 -1.612 -0.248", "O -0.631 2.462 -1.200", "O -2.143 0.296 -2.158", "O 1.054 -2.026 -0.977", "O 2.453 0.289 -0.409", "O 1.550 1.570 -2.713", "O 0.100 -0.777 -3.297", "H 2.019 -2.051 2.005", "H 0.761 -0.606 3.475", "H 0.418 -2.999 3.550", "H 2.233 1.798 3.085", "H 1.238 3.771 2.116", "H -0.140 2.238 3.367", "H 0.374 -1.953 -0.278", "H -1.236 1.749 -1.498", "H -0.269 2.145 -0.342", "H 0.643 -1.671 -1.796", "H 1.139 0.756 -3.076", "H -2.252 -0.363 -1.439", "H -3.019 0.398 -2.561", "H 2.272 0.781 -1.246", "H 1.370 1.018 0.558", "H 0.803 1.998 -2.229", "H -0.038 -1.257 -4.127", "H 2.039 -0.594 -0.572", "H -0.783 -0.417 -3.040"], "saddle 5": ["F -1.402 2.313 -1.183", "Si -1.260 1.650 0.329", "F 0.426 1.748 0.115", "O -0.992 0.269 1.283", "Si -2.063 -0.849 1.866", "O -1.428 2.926 1.369", "Si -0.966 3.263 2.906", "F -2.895 1.219 0.206", "F 0.409 -2.612 -0.785", "O 1.422 -2.997 -3.212", "O 2.323 0.664 -1.533", "O 2.298 -1.382 0.034", "O 0.832 -0.291 -3.621", "O -1.054 -0.550 -1.626", "O 1.503 -0.253 2.240", "H -3.091 -0.223 2.731", "H -1.260 -1.788 2.687", "H -2.724 -1.613 0.783", "H -1.284 4.684 3.178", "H -1.697 2.406 3.875", "H 0.491 3.042 3.087", "H 2.375 -0.591 -0.615", "H 1.009 -2.946 -2.313", "H 0.868 -3.615 -3.712", "H 2.045 -0.968 0.928", "H 1.848 0.361 -2.350", "H 1.451 -1.954 -0.304", "H 0.036 -0.298 -3.038", "H 1.651 1.172 -1.033", "H 1.095 -1.240 -3.632", "H -0.605 -1.351 -1.258", "H -1.981 -0.804 -1.738", "H 0.618 0.050 1.915", "H 2.003 0.559 2.418"], "intermediate 4": ["F 1.740 -1.070 -0.038", "Si 1.206 0.525 -0.401", "F 0.611 2.026 -0.997", "O 2.008 1.231 0.947", "Si 3.309 2.183 1.143", "O -0.249 0.289 0.552", "Si -0.462 0.860 2.079", "F 2.569 0.704 -1.408", "F 0.220 -2.828 -2.283", "O -2.153 0.480 -2.424", "O -2.389 -1.165 -0.206", "O -1.910 2.934 -1.148", "O 0.744 -2.996 1.526", "O 0.334 -0.235 -1.891", "O -1.050 -3.456 -0.401", "H 3.296 3.365 0.239", "H 4.586 1.452 0.915", "H 3.314 2.678 2.545", "H 0.414 0.211 3.086", "H -1.866 0.515 2.437", "H -0.333 2.334 2.188", "H -0.982 2.664 -0.968", "H -0.598 0.077 -2.116", "H -2.205 1.380 -2.022", "H -2.508 -0.113 -1.727", "H -1.605 -0.623 0.093", "H -2.345 2.935 -0.282", "H 0.361 -2.643 2.343", "H -3.063 -1.062 0.483", "H 1.119 -2.216 1.057", "H 0.351 -1.223 -1.997", "H -0.373 -3.159 -1.404", "H -0.425 -3.379 0.376", "H -1.666 -2.675 -0.295"], "saddle 6": ["F 1.844 1.748 1.227", "Si 1.189 0.970 -0.139", "F 0.420 2.443 -0.583", "O 1.898 -0.555 0.281", "Si 3.384 -1.135 -0.104", "O -0.278 0.601 0.925", "Si -0.504 1.221 2.469", "F 2.530 1.399 -1.084", "F 0.439 -2.057 -2.197", "O -2.206 0.905 -2.147", "O -2.175 -0.647 0.072", "O -2.155 3.221 -0.743", "O 0.649 -2.497 1.760", "O 0.366 0.209 -1.541", "O -1.103 -3.026 -0.316", "H 4.476 -0.289 0.444", "H 3.587 -1.277 -1.567", "H 3.496 -2.483 0.508", "H -0.481 2.699 2.468", "H 0.488 0.672 3.417", "H -1.857 0.756 2.859", "H -1.214 3.004 -0.560", "H -0.510 0.555 -1.837", "H -2.626 0.912 -3.020", "H -2.351 1.798 -1.743", "H -1.158 -0.001 0.504", "H -2.606 3.124 0.110", "H 0.230 -2.152 2.562", "H -1.851 -1.584 -0.112", "H 1.042 -1.713 1.304", "H 0.432 -0.873 -1.818", "H -0.513 -2.754 -1.068", "H -0.516 -2.965 0.474", "H -2.364 -0.231 -0.804"], "intermediate 5": ["F 2.710 0.311 -0.550", "Si 1.268 1.162 -0.381", "F -0.313 1.821 -0.274", "O 1.883 2.228 0.814", "Si 2.225 3.818 0.892", "O 0.822 0.055 1.057", "Si 0.839 0.603 2.653", "F 1.627 2.190 -1.668", "F 1.063 -2.467 -1.729", "O -2.496 0.363 0.469", "O -1.993 -0.216 -2.228", "O -1.488 -2.929 -2.134", "O -2.179 -2.440 0.543", "O 0.544 -0.060 -1.527", "O 0.525 -2.382 0.800", "H 2.461 4.165 2.317", "H 1.110 4.661 0.384", "H 3.449 4.160 0.121", "H -0.013 1.794 2.820", "H 2.206 0.819 3.167", "H 0.233 -0.529 3.398", "H -0.497 -2.859 -2.063", "H -1.720 0.952 0.357", "H -3.196 0.910 0.855", "H 0.693 -1.009 0.922", "H -1.966 -1.198 -2.303", "H -1.674 -3.644 -2.760", "H -2.339 -1.472 0.551", "H -2.421 -0.043 -1.363", "H -2.101 -2.674 -0.407", "H 0.846 -1.041 -1.609", "H -0.431 -0.019 -1.773", "H 0.788 -2.544 -0.150", "H -0.464 -2.484 0.800"], "saddle 7": ["F 1.497 3.083 0.049", "Si 1.005 1.886 -1.014", "F -0.532 2.506 -0.935", "O 2.272 0.892 -0.572", "Si 3.542 0.931 0.461", "O 0.016 0.799 1.288", "Si 0.187 1.453 2.804", "F 1.528 2.594 -2.393", "F 1.007 -1.840 -1.629", "O -2.627 0.257 0.629", "O -2.273 -0.015 -2.079", "O -1.452 -2.672 -1.977", "O -2.103 -2.511 0.740", "O 0.258 0.461 -1.766", "O 0.576 -1.730 0.979", "H 4.408 2.115 0.227", "H 4.339 -0.298 0.227", "H 3.095 0.941 1.876", "H 1.074 2.636 2.775", "H 0.743 0.433 3.727", "H -1.152 1.877 3.288", "H -0.482 -2.457 -1.918", "H -3.243 0.829 1.110", "H -1.721 0.566 0.866", "H 0.283 -0.173 1.173", "H -2.142 -0.988 -2.154", "H -1.538 -3.397 -2.613", "H -2.425 -1.584 0.774", "H -2.564 0.120 -1.146", "H -1.975 -2.682 -0.219", "H 0.656 -0.509 -1.703", "H -0.744 0.388 -1.912", "H 0.827 -1.818 0.025", "H -0.340 -2.093 1.010"]}, "run_times": ["search by a learned potential (OrbMol-v2) plus a model of solvation (34 atoms): 902 s on 32 vCPUs (AMD EPYC).", "convergence of saddles, with the descents to their ends, by B3LYP-D4 in C-PCM water, in PySCF, 9 runs (34 atoms): 598 to 2,201 s each on 16 vCPUs (AMD EPYC, Intel Xeon).", "relaxation of the lowest candidates by B3LYP-D4 in C-PCM water, in PySCF, 9 runs (34 atoms): 347 to 1,008 s each on 16 vCPUs (AMD EPYC, Intel Xeon).", "vibrations by B3LYP-D4 in C-PCM water, in PySCF, 16 runs (34 atoms): 916 to 1,900 s each on 32 vCPUs (AMD EPYC, Intel Xeon).", "def2-TZVPD single points in PySCF, in four functionals in SMD water, and in ωB97M-V also in C-PCM and a vacuum, 19 runs (34 atoms): 789 to 1,626 s each on 8 vCPUs (AMD EPYC, Intel Xeon).", "search by a learned potential (OrbMol-v2) plus a model of solvation, 2 runs (13 to 21 atoms): 125 to 1,103 s each on 16 vCPUs (AMD EPYC).", "relaxation of the lowest candidates by B3LYP-D4 in C-PCM water, in PySCF, 5 runs (2 to 21 atoms): 12 to 281 s each on 4 vCPUs (AMD EPYC).", "vibrations by B3LYP-D4 in C-PCM water, in PySCF, 2 runs (13 to 21 atoms): 110 to 340 s each on 16 vCPUs (AMD EPYC, Intel Xeon).", "search by a learned potential (OrbMol-v2) plus a model of solvation, 3 runs (2 to 9 atoms): 11 to 175 s each on 4 vCPUs (AMD EPYC).", "vibrations by B3LYP-D4 in C-PCM water, in PySCF, 3 runs (2 to 9 atoms): 7 to 130 s each on 4 vCPUs (AMD EPYC).", "def2-TZVPD single points in PySCF, in four functionals in SMD water, and in ωB97M-V also in C-PCM and a vacuum, 5 runs (2 to 21 atoms): 11 to 374 s each on 4 vCPUs (AMD EPYC)."]}